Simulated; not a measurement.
{"formula": "Li3NiCoMnO6", "space_group": "C2", "property": "the optical frequencies, with the atoms that move in each", "method": {"name": "lattice dynamics at Γ, starting from the crystal as relaxed in HSEsol", "program": "our DFT code", "run_in": "HSEsol", "as_run": ["Our DFT code calculated the vibrations at Γ by perturbation theory in HSEsol, for the relaxed crystal, in its magnetic order. The force constants come from a coarser k-mesh than usual, on which soft polar vibrations come out too soft."], "in_general": "The harmonic frequencies at the zone centre of the primitive cell are calculated in the ground state's own method and magnetic order, for a metal or an insulator. They leave out the longitudinal shift, anharmonicity and the rest of the zone, so they can't show that a crystal is stable. Against 15 or more crystals' measurements, r²SCAN's and HSE06's highest frequency was typically 2 or 3% off, more if soft. Our DFT code gives the force constants, or VASP the forces on displaced atoms, from which our own scripts take them. The scripts impose the crystal's symmetry and the acoustic sum rule, and find the modes.", "caveats": ["The real crystal has Ni, Co and Mn mixed on one site. This is an ordered model of it."]}, "notes": ["Our DFT code calculated the vibrations at Γ by perturbation theory in HSEsol, for the relaxed crystal, in its magnetic order. The force constants come from a coarser k-mesh than usual, on which soft polar vibrations come out too soft."], "values": {"lowest_optical_vibration_at_Γ_in_cm⁻¹": 195, "highest_vibration_at_Γ_without_the_longitudinal_shift_in_cm⁻¹": 646}, "structure": {"cell": {"a": 4.901, "b": 8.465, "c": 4.961, "beta": 109.36}, "sites": [["Li", "2a", 0, 0, 0], ["Li", "2a", 0, 0.3317, 0], ["Li", "2a", 0, 0.67, 0], ["Ni", "2b", 0, 0.1666, 0.5], ["Co", "2b", 0, 0.8331, 0.5], ["Mn", "2b", 0, 0.4993, 0.5], ["O", "4c", 0.2212, 0.6648, 0.7242], ["O", "4c", 0.2472, 0.4903, 0.2793], ["O", "4c", 0.2501, 0.3439, 0.7227]], "relaxed_in": "HSEsol", "starting_structure": "a calculated one from the Materials Project"}, "notes_on_the_results": {"notes": ["Optical vibrations at Γ in cm⁻¹, each with the element that has the largest share of its kinetic energy: 195 (53% Ni), 214 (77% Li), 234 (92% Li), 270 (41% Li), 291 (65% Ni), 297 (64% Ni), 326 (64% Li), 342 (51% Li), 352 (61% Li), 357 (66% Li), 364 (70% Li), 395 (60% Li), 396 (48% Li), 417 (50% O), 429 (62% O), 430 (55% Li), 434 (72% O), 458 (52% Li), 480 (88% O), 482 (86% O), 489 (86% O), 516 (80% O), 519 (74% O), 526 (81% O), 527 (80% O), 542 (96% O), 552 (93% O), 556 (99% O), 565 (79% O), 570 (86% O), 607 (99% O), 617 (45% O), 646 (100% O). In a polar crystal these are the transverse frequencies.", "Each element's frequency in cm⁻¹, if one of its atoms moved in every primitive cell, all in step, with the other atoms held, as a root mean square over sites and directions: Li 357, Ni 272, Co 385, Mn 380 and O 501. The root mean square of all the frequencies at Γ, with the three acoustic ones as zero, is 433 cm⁻¹."]}, "run_times": {"this_calculation": ["Our DFT code, HSEsol DFPT Γ-point phonons with their ground state (24 atoms, 18 k-points, spin-polarised): 2.0 h on 16 vCPUs (AMD EPYC)."]}}